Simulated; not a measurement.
{"formula": "CaEuV2O8", "space_group": "I-4m2", "property": "relaxed structure and formation energy", "method": {"name": "r²SCAN", "program": "dft", "known_error": "On oxides and halides in our tests, it missed measured formation enthalpies by 0.07 eV per atom and volumes by 1% on average. Its competing phases and elements may have used any of our builds. Put on one zero, their energies agreed within 0.13 meV per atom in nine of ten, but about one magnetic run in fifty ended in another state."}, "notes": ["A learned potential took the relaxation's first steps, and DFT finished it. No distortion of lower symmetry was looked for, except any that an order of spins or orbitals brings, so the crystal may be unstable against one.", "The hull is built from a list of measured and predicted phases of these elements, in the same method. Most of those were relaxed by a learned potential and then loosely by DFT, which in a few left the potential's cell as it was.", "In our tests the cohesive energies of 22 transition metals missed by 0.4 eV per atom on average, and a compound carries its elements' errors in proportion.", "The states at the Fermi level are averaged over about 0.1 eV.", "A label such as V1 counts that element's sites, in the structure's order.", "Our list of phases has no other structure of this formula, so none was compared.", "r²SCAN can make the volume of a compound of divalent Eu 5% too small. It also binds trivalent Eu too weakly, by about 0.6 eV for each Eu atom beyond its usual error, in our test against measurement.", "r²SCAN can choose the wrong magnetic order in a metal."], "caution": "Some of these results are doubtful; see the notes after them.", "structure": {"cell": {"a": 7.239, "c": 6.371}, "sites": [["Ca", "2a", 0, 0, 0], ["Eu", "2c", 0, 0.5, 0.25], ["V", "2b", 0, 0, 0.5], ["V", "2d", 0, 0.5, 0.75], ["O", "8i", 0.1859, 0, 0.6645], ["O", "8i", 0.3193, 0, 0.0778]], "relaxed_in": "r²SCAN", "before_relaxation": {"source": "a guess, made by putting other elements into another crystal's structure, and relaxing or resizing it with learned potentials", "space_group": "I-4m2", "cell": {"a": 7.254, "c": 6.378}, "sites": [["Ca", "2a", 0, 0, 0], ["Eu", "2c", 0, 0.5, 0.25], ["V", "2b", 0, 0, 0.5], ["V", "2d", 0, 0.5, 0.75], ["O", "8i", 0.1865, 0, 0.6656], ["O", "8i", 0.3183, 0, 0.078]]}}, "values": {"formation_energy_eV_per_atom": -2.759, "energy_above_hull_meV_per_atom": 115, "cohesive_energy_eV_per_atom": 5.79, "band_gap_eV": 0.0, "states_at_fermi_level_per_eV_per_atom": 0.56, "unenhanced_sommerfeld_coefficient_mJ_per_K2_per_mol_of_atoms": 1.32, "density_g_per_cm3": 4.2, "volume_Å3_per_atom": 13.91, "magnetic_order": "ferromagnetic", "kind_of_order_is_decided_in_this_method": false, "net_moment_μB_per_formula_unit": 5.0, "dimensions_of_bonding": 3, "is_polar": false, "nearest_neighbours_Å": {"V–O": 1.71, "Eu–O": 2.34, "Ca–O": 2.36}, "neighbours": {"Ca": "8 O (4 at 2.36 and 4 at 2.53 Å)", "Eu": "8 O (4 at 2.34 and 4 at 2.46 Å) [distorted EuO₈ triangular dodecahedron]", "V1": "4 O at 1.71 Å [VO₄ tetrahedron, angles 104 to 112°]", "V2": "4 O at 1.71 Å [VO₄ tetrahedron, angles 100 to 114°]", "O1": "1 V at 1.71 Å, 1 Eu at 2.34 Å and 1 Ca at 2.53 Å", "O2": "1 V at 1.71 Å, 1 Ca at 2.36 Å and 1 Eu at 2.46 Å"}, "shortest_distances_of_other_pairs_Å": {"Ca–V": 3.19, "Eu–V": 3.19, "Ca–Eu": 3.95, "V–V": 3.95}, "lowest_mixture_of_other_formulas": [{"formula": "EuVO4", "space_group": "I4_1/amd", "share_of_atoms": 0.5, "formation_energy_eV_per_atom": -2.981, "structure_is_from": "the Materials Project"}, {"formula": "Ca2V2O7", "space_group": "P-1", "share_of_atoms": 0.458, "formation_energy_eV_per_atom": -3.016, "structure_is_from": "the Materials Project"}, {"formula": "O2", "space_group": "C2/m", "share_of_atoms": 0.042, "formation_energy_eV_per_atom": -0.028, "structure_is_from": "the Materials Project"}], "energy_above_that_mixture_meV_per_atom": 115}, "notes_on_the_results": {"notes": ["Through its 8 O, Ca shares edges with 4 Eu and 2 V, and corners with 4 V. Through its 8 O, Eu shares edges with 4 Ca and 2 V, and corners with 4 V. Through its 4 O, V1 shares edges with 2 Ca, and corners with 4 Eu. Through its 4 O, V2 shares edges with 2 Eu, and corners with 4 Ca.", "The formation energy is relative to fcc Ca, distorted bcc Eu (antiferromagnetic in r²SCAN), bcc V and O₂ molecules.", "The relaxed crystal is itself among the listed phases, one built by analogy with a form of CaCeV₂O₈.", "Its Eu has a moment of about 6 μB, which marks it as trivalent, or nearly so. The real trivalent ion has no moment in its ground state, since its orbital moment, which is left out here, cancels its spin. r²SCAN also puts its one empty majority-spin 4f level at or just above the Fermi level, which closes any real gap or makes it far too narrow.", "The magnetic order is undecided, since the states that were compared may fill their orbitals differently.", "A distortion to a lower symmetry shifts atoms by up to 0.02 Å, which is averaged out in the structure that is given. Before that averaging, Eu has 8 O at 2.33 to 2.49 Å.", "It has no gap, as the valence and conduction bands overlap, by at least 0.20 eV. r²SCAN puts europium's filled 4f states too high, which often closes a gap, and then makes its magnetic order unreliable. In that functional the crystal's electrons nearly fill whole bands, so the real one may well be a semiconductor."]}, "run_times": {"relaxation_and_ground_state": ["The learned potential PET-OMat, first guess at the structure, which DFT may not use (12 atoms): 13 s on 4 vCPUs (AMD EPYC).", "r²SCAN single point, 10 runs (12 atoms, spin-polarised): from 37 s (4×4×4 k-mesh) to 2.6 min (192 k-points, light settings) on 4 vCPUs (Intel Xeon), summing to 16 min.", "r²SCAN single point (24 atoms, 108 k-points, spin-polarised, light settings): 3.2 min on 16 vCPUs (Intel Xeon).", "r²SCAN relaxation, 7 runs (spin-polarised): from 22 s (12 atoms, 6×6×6 k-mesh, 5 steps) to 4.1 min (24 atoms, 108 k-points, 11 steps) on 16 vCPUs (Intel Xeon), summing to 10 min.", "r²SCAN single point, 8 runs (12 atoms, spin-polarised, light settings): from 24 s (5×5×5 k-mesh) to 66 s (192 k-points) on 4 vCPUs (Intel Xeon), summing to 5.2 min.", "r²SCAN single point, 13 runs (spin-polarised): from 18 s to 93 s (both of those: 24 atoms, 96 k-points, light settings) on 16 vCPUs (Intel Xeon), summing to 9.3 min.", "r²SCAN single point with band energies, 2 runs (12 atoms, 500 k-points, spin-polarised): 22 s (bands at 4 k-points) and 2.2 min (bands at 228 k-points) on 16 vCPUs (Intel Xeon).", "Together these used 8.2 vCPU-hours."]}}